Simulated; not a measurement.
{"formula": "CaBi2O4", "space_group": "Pnma", "property": "electric field gradients and quadrupole couplings", "method": {"name": "r²SCAN", "program": "dft", "known_error": "In our tests on 74 crystals, 83 quadrupole couplings of various elements lay typically 10% from the measured ones, and within 25% four times in five, though small ones can be far off."}, "notes": ["The gradients are for atoms at rest. Vzz is the tensor's principal value of largest size. A coupling is the size of eQVzz/h, for the isotope's tabulated quadrupole moment Q (Stone, IAEA, INDC(NDS)-0833, 2021, and for Bi arXiv:2503.19488). A site's number counts its element's sites in the structure's order. The gradients are calculated with harder PAW data than usual, which can change the gradients at elements other than Bi by about a tenth.", "Spin–orbit coupling is left out, which can move the gradients at and beside Bi. In our tests it moved some heavy elements' by next to nothing, and Bi's in Bi₂Se₃ by over half.", "The remaining notes are on the crystal's structure and ground state.", "With spin–orbit coupling a gap in r²SCAN is usually too narrow, so it needn't be nearer the real one than the gap without."], "caution": "Some of these results are doubtful; see the notes after them.", "structure": {"cell": {"a": 10.35, "b": 3.33, "c": 12.965}, "sites": [["Ca", "4c", 0.2122, 0.25, 0.1584], ["Bi", "4c", 0.0329, 0.25, 0.3628], ["Bi", "4c", 0.097, 0.25, 0.9005], ["O", "4c", 0.1209, 0.25, 0.6278], ["O", "4c", 0.3367, 0.25, 0.7899], ["O", "4c", 0.3994, 0.25, 0.5456], ["O", "4c", 0.4721, 0.25, 0.3002]], "relaxed_in": "r²SCAN", "starting_structure": "a calculated one from the Materials Project"}, "values": {"sites": {"Ca": {"Vzz_1e21_V_per_m2": -2.78, "asymmetry": 0.95, "isotope": "43Ca", "quadrupole_coupling_size_MHz": 2.74, "highest_NQR_line_MHz": 0.531}, "Bi1": {"Vzz_1e21_V_per_m2": -16.8, "asymmetry": 0.48, "Vzz_axis": "towards a neighbouring O", "isotope": "209Bi", "quadrupole_coupling_size_MHz": 172, "highest_NQR_line_MHz": 28.1}, "Bi2": {"Vzz_1e21_V_per_m2": -47.7, "asymmetry": 0.13, "Vzz_axis": "along a", "isotope": "209Bi", "quadrupole_coupling_size_MHz": 487, "highest_NQR_line_MHz": 81.0}, "O1": {"Vzz_1e21_V_per_m2": -4.73, "asymmetry": 0.7, "isotope": "17O", "quadrupole_coupling_size_MHz": 2.93, "highest_NQR_line_MHz": 0.815}, "O2": {"Vzz_1e21_V_per_m2": -4.48, "asymmetry": 0.53, "isotope": "17O", "quadrupole_coupling_size_MHz": 2.77, "highest_NQR_line_MHz": 0.793}, "O3": {"Vzz_1e21_V_per_m2": 4.5, "asymmetry": 0.03, "isotope": "17O", "quadrupole_coupling_size_MHz": 2.78, "highest_NQR_line_MHz": 0.835}, "O4": {"Vzz_1e21_V_per_m2": -7.35, "asymmetry": 0.81, "isotope": "17O", "quadrupole_coupling_size_MHz": 4.55, "highest_NQR_line_MHz": 1.24}}}, "ground_state": {"method": "r²SCAN", "program": "dft", "energy_above_hull_meV_per_atom": 114, "magnetic_order": "none"}, "notes_on_the_results": {"notes": ["By Löwdin's projections, Bi1's p orbital along the axis of Vzz holds 0.69 electrons, and the two across it 0.57 each on average; Bi2's p orbital along the axis of Vzz holds 0.67 electrons, and the two across it 0.54 each on average. These counts move charge from anions to cations, so they compare only between sites with like neighbours, and to about 0.03 electron. In our tests an imbalance of under 0.2 electron followed the gradient poorly.", "Where the asymmetry is near 1, Vzz's sign and axis say little.", "The remaining notes are on the crystal's structure and ground state.", "The crystal's relaxation moved far from the starting structure.", "The crystal lies 114 meV per atom above another structure of this formula, one from the Materials Project in space group C2/c.", "Without spin–orbit coupling, a wide gap in r²SCAN of an oxide of Bi is typically within about 10% of the measured edge of absorption."]}, "run_times": {"this_property": ["r²SCAN single point with electric field gradients (28 atoms, 108 k-points, 800 eV cutoff): 38 s on 16 vCPUs (Intel Xeon).", "r²SCAN single point (28 atoms, 108 k-points): 28 s on 16 vCPUs (Intel Xeon).", "Together these used 18 vCPU-minutes."]}}